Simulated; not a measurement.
{"formula": "CoSi", "space_group": "P2_13", "property": "relaxed structure and ground state", "method": {"name": "LDA", "program": "dft", "in_general": "The crystal is relaxed with density functional theory in a plane-wave PAW code, using LDA, the local density approximation, with spin. DFT starts from a learned potential's guess (PET-MAD or PET-OMat) where that lies near the starting structure, and from the starting structure too where the guess goes far. A few collinear magnetic orders are tried wherever a moment survives, and the relaxation keeps the starting symmetry unless such an order lowers it. All this is at 0 K, for perfectly ordered crystals, without zero-point energy, spin–orbit coupling, a Hubbard U or long-range dispersion forces.", "caveats": ["Its PAW files were made for PBE, and in tests two programs' LDA formation energies typically differed by 0.01 eV per atom, and by 0.02 in oxides."]}, "structure": {"cell": {"a": 4.35}, "sites": [["Co", "4a", 0.1043, 0.1043, 0.1043], ["Si", "4a", 0.4069, 0.4069, 0.4069]], "relaxed_in": "LDA", "starting_structure": "a measured one from the Crystallography Open Database", "before_relaxation": {"space_group": "P2_13", "cell": {"a": 4.438}, "sites": [["Co", "4a", 0.11, 0.11, 0.11], ["Si", "4a", 0.407, 0.407, 0.407]]}}, "values": {"volume_Å3_per_atom": 10.29, "density_g_per_cm3": 7.02, "formation_energy_eV_per_atom": -0.77, "band_gap_eV": 0.0, "magnetic_order": "none"}, "measured": ["Measured at an unlisted temperature: a = 4.438 Å (Boren, Arkiv foer Kemi, Mineralogi och Geologi, A 11, 1, 1933; COD 1010036). Cells that old were often given in kX units, and so may be 0.2% too short. The relaxed volume is 5.8% smaller. In the measured cell, the relaxed fractional coordinates put every atom within 0.05 Å of its measured place."], "notes_on_the_results": {"notes": ["Relaxed CoSi: space group P2_13, 8 atoms in the primitive cell, 10.29 Å³ per atom, 7.02 g/cm³", "Neighbours: Co has 7 Si (1 at 2.28, 3 at 2.29 and 3 at 2.38 Å) and 6 Co at 2.68 Å. Si has 7 Co (1 at 2.28, 3 at 2.29 and 3 at 2.38 Å) and 6 Si at 2.69 Å.", "Formation energy: −0.770 eV per atom, from ferromagnetic hcp Co (space group P6_3/mmc) and Si (space group Fd-3m).", "Magnetism: no moments. No lower state came from starting with parallel or opposed spins.", "Band gap (LDA): none, as the valence and conduction bands overlap, by at least 0.24 eV. The density of states at the Fermi level, averaged over about 0.1 eV, is 0.15 per eV per atom."]}, "run_times": {"this_calculation": ["The learned potential PET-OMat, first guess at the structure, which DFT may not use (8 atoms): 12 s on 4 vCPUs (AMD EPYC).", "LDA single point, 7 runs: from 3 s (8 atoms, 432 k-points, light settings) to 11 s (8 atoms, 1,024 k-points) on 4 vCPUs, summing to 49 s.", "LDA single point, 3 runs (16 atoms, 216 k-points, spin-polarised, light settings): 7 to 13 s each on 16 vCPUs (AMD EPYC), summing to 27 s.", "LDA relaxation (8 atoms, 432 k-points, 5 steps): 7 s on 4 vCPUs (AMD EPYC).", "LDA single point with band energies, 3 runs (8 atoms, 9×9×9 k-mesh): from 4 s (bands at 9 k-points) to 13 s (bands at 508 k-points) on 4 vCPUs (AMD EPYC), summing to 24 s.", "Together these used 13 vCPU-minutes."]}}